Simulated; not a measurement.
{"formula": "CaAgBiS3", "space_group": "P2_1/m", "property": "band gap", "method": {"name": "HSE06, without phonons or spin–orbit coupling, but for the values that name the coupling", "program": "dft", "known_error": "In our tests on 56 compounds of Tl, Pb or Bi, HSE06 without spin–orbit coupling missed the measured gap by 0.5 eV on average, and was usually too wide."}, "notes": ["The change that spin–orbit coupling makes to the gap is from HSE06 made self-consistent with it.", "In our tests on 16 gaps under 4 eV, HSE06 with the coupling was 0.2 eV narrower than measured on average, and it can be 1 eV narrower in an ionic crystal.", "Coordinates of k are in the reciprocal axes of the conventional cell."], "structure": {"cell": {"a": 8.244, "b": 3.981, "c": 8.778, "beta": 102.09}, "sites": [["Ag", "2e", 0.0972, 0.25, 0.0843], ["Ca", "2e", 0.186, 0.25, 0.7346], ["Bi", "2e", 0.6709, 0.25, 0.6654], ["S", "2e", 0.0979, 0.25, 0.3795], ["S", "2e", 0.5812, 0.25, 0.3478], ["S", "2e", 0.754, 0.25, 0.0151]], "relaxed_in": "r²SCAN", "starting_structure": "a calculated one from the Alexandria database"}, "values": {"band_gap_eV": 2.0, "gap_type": "indirect", "valence_top_at": "zone-boundary point k = (0, 0, 0.5)", "conduction_bottom_at": "zone-boundary point k = (0.5, 0, −0.5)", "least_direct_gap_eV": 2.04, "least_direct_gap_at": "zone-boundary point k = (0.5, 0, −0.5)", "band_gap_with_spin_orbit_eV": 1.24, "least_direct_gap_with_spin_orbit_eV": 1.29}, "ground_state": {"method": "r²SCAN", "program": "dft", "energy_above_hull_meV_per_atom": 97, "band_gap_eV": 1.55, "band_gap_with_spin_orbit_eV": 0.81, "magnetic_order": "none"}, "run_times": {"this_property": ["HSE06 single point with band energies, 2 runs (12 atoms): 11 s (12 k-points, bands at 1 k-point) and 24 s (48 k-points, bands at 2 k-points) on 16 vCPUs (AMD EPYC).", "HSE06+SOC single point with band energies (12 atoms, 12 k-points, bands at 1 k-point): 47 s on 16 vCPUs (AMD EPYC).", "Together these used 22 vCPU-minutes."]}}